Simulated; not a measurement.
{"formula": "CrMoO4", "space_group": "I4_1md", "property": "electronic permittivity and Born charges", "method": {"name": "HSE06 perturbation theory, with the ions held, on the structure from r²SCAN+U (U = 1 eV on Cr and 2.7 eV on Mo), in its magnetic order", "program": "dft", "known_error": "In our tests of HSE06 on 15 magnetic insulators, beside four in which it gave no value or didn't finish, the electronic permittivity was typically 6% from the measured one, and no crystal's mean error was much over 10%, except in two compounds of Eu, whose values were 20 and 51% too high, but no tested crystal had a moment on a 4d or 5d metal."}, "notes": ["The indices and the reflectance, at normal incidence, hold well below the gap and above the vibrations, and the polarisability is by Clausius and Mossotti's relation. A single permittivity is a mean over directions, and the single index and the reflectance follow from the mean electronic permittivity. The principal indices are listed lowest first, and the birefringence is their spread.", "Tensors have x along a and y in the plane of a and b, and a Born tensor is that of the atom at its site's listed position, with a row for each direction of the field. An element's sites are numbered in the structure's order.", "The structure's stability wasn't tested in HSE06.", "The remaining notes are on the crystal's structure and ground state.", "The gap in r²SCAN+U may be too narrow, but a U on Mo or W can also open a gap in a crystal that is really a metal.", "r²SCAN+U can choose the wrong magnetic order, or give one to a crystal that really has none."], "caution": "Some of these results are doubtful; see the notes after them.", "structure": {"cell": {"a": 6.424, "c": 6.166}, "sites": [["Cr", "4a", 0, 0, 0], ["Mo", "4a", 0, 0, 0.485], ["O", "8b", 0, 0.193, 0.2477], ["O", "8b", 0, 0.2039, 0.7603]], "relaxed_in": "r²SCAN+U (U = 1 eV on Cr and 2.7 eV on Mo)", "starting_structure": "a calculated one from the Alexandria database"}, "values": {"electronic_permittivity": 6.43, "refractive_index": 2.54, "principal_refractive_indices": [2.496, 2.555, 2.555], "birefringence": 0.059, "reflectance_below_the_gap": 0.189, "electronic_polarisability_Å3_per_formula_unit": 9.78, "electronic_permittivity_tensor": [[6.53, 0, 0], [0, 6.53, 0], [0, 0, 6.23]], "born_charges_e": [{"site": "Cr", "mean": 3.67, "tensor": [[4.05, 0, 0], [0, 2.89, 0], [0, 0, 4.06]]}, {"site": "Mo", "mean": 6.52, "tensor": [[8.46, 0, 0], [0, 5.38, 0], [0, 0, 5.71]]}, {"site": "O1", "mean": -2.15, "tensor": [[-1.01, 0, 0], [0, -3.09, 0.67], [0, 0.27, -2.35]]}, {"site": "O2", "mean": -2.94, "tensor": [[-1.11, 0, 0], [0, -5.18, -0.42], [0, 0.39, -2.53]]}]}, "ground_state": {"method": "r²SCAN+U", "program": "dft", "energy_above_hull_meV_per_atom": 0, "magnetic_order": "ferromagnetic"}, "notes_on_the_results": {"notes": ["Where the gap without exact exchange is narrow or closed, as it is here, HSE06's electronic permittivity can be far off."]}, "run_times": {"this_property": ["HSE06 single point (12 atoms, 4×4×4 k-mesh, spin-polarised): 76 s on 16 vCPUs (Intel Xeon).", "HSE06 DFPT permittivity and Born charges with their ground state (12 atoms, 4×4×4 k-mesh, further k-points of its own for the field's response, spin-polarised): 2.6 min on 32 vCPUs (Intel Xeon).", "Together these used 1.7 vCPU-hours."]}}